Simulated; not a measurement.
{"formula": "Ge", "space_group": "P6_3/mmc", "property": "point defect", "of": {"defect": "N on Ge's site", "site": ["Ge", "4f", "1/3", "2/3", 0.1559]}, "method": {"name": "HSE06 supercell at one k-point, with the atoms held where r²SCAN left them after a search in PBEsol, and corrected for its size", "program": "VASP 6.6.1, with our DFT code for the band gap and the permittivities, our DFT code for the step to the valence-band top, and pydefect 0.10.1 for the correction", "known_error": "Twenty donors' levels were 0.13 eV from measured ones on average, but the eight deeper than 0.1 eV were 0.3 off and the worst 1.2. Any check of this hybrid's levels against measurement, here or in the notes, used r²SCAN's step from the supercell's highest filled level to the valence-band top. None was repeated with the hybrid's own step, which is used here. That step is calculated in our DFT code, and is taken to be the same in VASP."}, "notes": ["Only the nearest neighbours are listed, so longer bonds may be left out."], "caution": "Some of these results are doubtful; see the notes after them.", "values": {"host_band_gap_eV": 0.57, "stable_charges": [1, -1], "further_charges_may_be_stable": true, "transition_levels": [{"charges": "+1/-1", "above_valence_band_eV": 0.23, "below_conduction_band_eV": 0.34}]}, "structure": {"cell": {"a": 4.004, "c": 13.144}, "sites": [["Ge", "4e", 0, 0, 0.0932], ["Ge", "4f", "1/3", "2/3", 0.1559]], "relaxed_in": "r²SCAN", "starting_structure": "a calculated one from the Materials Project"}, "ground_state": {"method": "r²SCAN", "program": "our DFT code", "energy_above_hull_meV_per_atom": 8, "magnetic_order": "none"}, "notes_on_the_results": {"notes": ["Charges from +1 to −1 were calculated, in a supercell of 56 atoms whose images lie 10.6 Å apart. There, at one mean-value k-point, away from Γ, VASP relaxed twelve defect structures with PBEsol, and then, with r²SCAN, the best at each charge that the defect held. A relaxation stops, often at its first step in the second functional, once it is predicted to gain under 4 meV more in the first or 8 meV in the second, and that gain is counted. One that runs out of steps may have up to 50 meV left. The size correction (after Kumagai and Oba) uses a static permittivity of 14.6 to 15.7 by axis, from our DFT code's perturbation theory with r²SCAN. That functional gives this crystal a direct gap of only 0.27 eV, so the permittivity is a rough one, from a coarse k-mesh that avoids the points of high symmetry. Of two sites it is on the one that is lowest at a charge of +1, by 0.01 eV in PBEsol. Its other charges were started only there, and on another site its levels may differ.", "VASP then ran HSE06 on three of the defect's structures and on the perfect cell, with the atoms held. Those are the states that were stable in r²SCAN or might become so, and the hybrid hasn't tested any other charge. The valence-band top is the perfect cell's highest level, moved by HSE06's own step from its k-point to the true top, and the gap of 0.6 eV is HSE06's by our DFT code. The step from the perfect cell's highest filled level to the valence-band top is 0.51 eV, by two HSE06 runs in our DFT code on r²SCAN's structures: the perfect supercell at its one k-point, and the crystal's own cell on a k-mesh. Having only one k-point shifts that level, usually downwards through the exact exchange, and counting the step from it cancels that error.", "As the Fermi level rises through the gap, the defect's charge goes from +1 to −1. (+1/−1) lies 0.23 eV above the valence-band top and 0.34 eV below the conduction-band bottom. It takes more than one electron at once, but there the charge 0 lies 0.02 eV higher, so near that a negative U isn't shown.", "Counting from the valence-band top, the study from r²SCAN's energies, in the same gap, has (+1/−1) at 0.14 eV.", "At a charge of +1, it has 4 Ge at 2.08 to 2.15 Å, where Ge had 4 Ge at 2.46 Å. At a charge of −1, it has 3 Ge at 1.95 Å, where Ge had 4 Ge at 2.46 Å (of which 1 Ge is now 3.17 Å away), and lies 1.0 Å off the site.", "The remaining notes are on the crystal's structure and ground state.", "Another structure of this formula, a measured one (COD 9011999) in space group Fd-3m, lies 7 meV per atom below the crystal.", "In r²SCAN, a gap as narrow as this crystal's is often half the real one, or less."]}, "run_times": {"this_property": ["Our DFT code, r²SCAN single point (8 atoms, 72 k-points): 5 s on 4 vCPUs (AMD EPYC).", "Our DFT code, HSE06 single point with band energies, 2 runs (8 atoms, 98 k-points): 35 s (bands at 1 k-point) and 49 s (bands at 3 k-points) on 16 vCPUs (AMD EPYC).", "Our DFT code, r²SCAN single point with band energies (8 atoms, 147 k-points, bands at 4 k-points): 6 s on 4 vCPUs (AMD EPYC).", "Our DFT code, r²SCAN DFPT permittivity and Born charges with their ground state (8 atoms, 72 k-points): 4.7 min on 4 vCPUs (AMD EPYC).", "Our DFT code, r²SCAN DFPT Γ-point phonons with their ground state (8 atoms, 72 k-points): 3.4 min on 16 vCPUs (AMD EPYC).", "pydefect, finite-size charge corrections, 13 runs: 2 to 3 s each on 4 vCPUs, summing to 34 s.", "Our DFT code, HSE06 single point of the perfect supercell for the step to the valence-band top (56 atoms, 1 k-point): 21 s on 16 vCPUs (Intel Xeon).", "Our DFT code, HSE06 single point with band edges for the step to the valence-band top (8 atoms, 98 k-points): 33 s on 16 vCPUs (Intel Xeon).", "Its runs, timed or not, include those on the perfect crystal, and the semilocal search for the defect's structures."]}}